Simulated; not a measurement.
{"material": "amorphous B₆₀La₂₂Zr₁₈ oxide", "family": "silicate glasses and oxynitrides", "design": {"base": "B", "second": "La", "second_percent": 22, "third": "Zr", "third_percent": 18, "fourth": null, "fourth_percent": 0, "nitrogen": 0}, "nominal_atomic_percent": {"B": 23.17, "La": 8.49, "O": 61.39, "Zr": 6.95}, "method": "One cell of this glass, which learned potentials quenched from the melt and DFT then relaxed. One cell's values scatter about the glass's. Springs kept the hot anions from pairing. So fast a quench leaves more disorder than a real glass has, and the composition may really crystallise or unmix. VASP then calculated the cells in r²SCAN+rVV10 at one k-point, without spin. A cell counts as relaxed if no force is over 0.15 eV/Å. A learned potential proposes how the ions follow a strain or a field, and directions in which it slides are pinned. That can leave one cell's modulus a fifth too high. The moduli are Voigt's averages, an upper bound. Neighbours are counted within 1.32 times the cation's usual distance to its three nearest anions, and their means are over the cations. The mean bond length averages each kind of bond's median. The formation energy is from the elements' crystals and molecules, whose runs had their own cutoff and k-meshes, with no correction. The electrons' responses are plain r²SCAN's. The spectrum is of independent electrons on a finer mesh, with the empty bands raised by HSE06's shift. Tauc's line is fitted where α is 30,000 to 200,000 per cm, and no gap is given where it ends well below the cells' lowest transitions. The index is at 633 nm, from ε∞ in a finite field, with that spectrum's dispersion.", "check_against_measurements": {"summary": "Against measurements on dense films and bulk glasses of oxides and oxynitrides, this method's mean error, and its root-mean-square error in a change, were: density 1% low and 5% (45 cases); Young's modulus 18% low and 21% (29 cases); index 1% high and 3% (34 cases); dielectric constant κ 3% low and 37% (76 cases); Tauc gap 13% low and 23% (31 cases, and 1 with no value). Over amorphous materials of all sorts, they were 1% high and 2% for 50 bond lengths, and 1% high and 13% for 53 coordination numbers. No formation energy or thermal conductivity was compared.", "properties": {"density": {"bar": "met", "least_change_taken_as_resolved": "12%"}, "Young's modulus": {"bar": "missed, with an error in a change of 21% (23% among films), against a bar of 11% and 64% for predicting no change", "least_change_taken_as_resolved": "26%"}, "refractive index": {"bar": "missed, with an error in a change of 4.1% among films, against a bar of 3.5% and 19% for predicting no change", "least_change_taken_as_resolved": "7%"}, "dielectric constant κ": {"bar": "missed, with an error in a change of 37% (45% among films), against a bar of 15% and 90% for predicting no change", "least_change_taken_as_resolved": "57%"}, "Tauc gap": {"bar": "missed, with an error in a change of 23%, against a bar of 9% and 39% for predicting no change", "least_change_taken_as_resolved": "26%"}, "mean bond length": {"bar": "missed, with an error in a change of 2.7% among films, against a bar of 2% and 22% for predicting no change", "least_change_taken_as_resolved": "4%"}, "mean coordination number": {"bar": "missed, with an error in a change of 13% (15% among films), against a bar of 10% and 69% for predicting no change", "least_change_taken_as_resolved": "17%"}}}, "atoms_in_the_cell": {"B": 23, "La": 9, "O": 62, "Zr": 7}, "density_g_per_cm3": 4.196, "youngs_modulus_gpa": 79.65, "mean_coordination": 4.821, "mean_bond_length_angstrom": 2.002, "formation_energy_ev_per_atom": -3.098, "bulk_modulus_gpa": 72.445, "shear_modulus_gpa": 30.245, "failures": [], "structure_from_the_learned_potential": {"cubic_cell_side_angstrom": 10.731, "positions_angstrom": {"B": [[2.114, 1.341, 4.999], [10.67, 1.432, 0.544], [2.235, 1.393, 1.359], [6.521, 3.199, 5.445], [3.807, 7.026, 8.145], [2.93, 5.873, 10.141], [6.949, 9.558, 10.603], [9.495, 3.827, 3.085], [7.526, 5.747, 7.844], [0.664, 5.425, 0.183], [1.511, 0.533, 8.644], [5.7, 4.795, 9.214], [2.766, 9.111, 7.884], [7.863, 5.724, 2.675], [0.336, 8.329, 8.06], [6.309, 0.459, 2.989], [1.91, 4.563, 7.085], [4.343, 9.52, 2.883], [2.34, 5.175, 4.642], [0.257, 0.84, 6.634], [1.839, 9.876, 3.7], [5.345, 3.919, 0.778], [9.323, 9.854, 0.665]], "La": [[4.252, 1.09, 9.861], [9.795, 1.062, 3.518], [5.404, 6.916, 1.541], [5.29, 10.62, 5.795], [8.994, 6.923, 10.271], [7.771, 1.825, 0.329], [10.494, 7.705, 3.262], [1.986, 8.714, 0.376], [9.57, 5.026, 5.873]], "O": [[5.446, 3.988, 5.027], [9.626, 8.666, 1.149], [5.301, 4.91, 10.548], [4.154, 1.276, 7.575], [6.685, 5.715, 8.956], [10.344, 4.778, 10.293], [10.088, 0.251, 1.05], [7.464, 10.633, 6.615], [9.817, 0.742, 5.978], [9.922, 8.624, 7.401], [1.885, 4.965, 10.343], [5.551, 2.636, 0.454], [7.512, 0.552, 2.425], [9.811, 3.015, 7.583], [1.383, 1.48, 6.143], [0.372, 0.329, 7.895], [5.21, 3.88, 8.377], [1.58, 6.312, 4.675], [5.644, 1.507, 3.581], [2.397, 10.206, 8.809], [10.359, 3.43, 4.056], [10.104, 2.067, 10.252], [8.973, 2.981, 2.171], [2.388, 3.582, 7.908], [9.243, 9.596, 4.072], [3.459, 9.48, 6.674], [4.081, 8.881, 1.754], [6.015, 10.522, 10.512], [3.194, 2.151, 1.95], [6.825, 8.232, 0.041], [7.047, 5.501, 6.603], [5.666, 9.923, 3.182], [3.597, 8.25, 8.737], [3.403, 9.716, 3.911], [7.723, 5.902, 1.355], [2.86, 4.525, 3.615], [8.295, 10.114, 10.519], [4.211, 6.875, 6.839], [1.599, 0.61, 3.945], [7.869, 3.225, 5.334], [7.429, 1.96, 8.824], [4.296, 7.184, 4.216], [3.334, 1.98, 4.99], [6.649, 8.349, 5.696], [6.099, 2.19, 6.299], [1.276, 9.062, 4.755], [3.453, 5.906, 8.857], [8.817, 6.004, 8.057], [0.484, 6.454, 1.017], [3.311, 6.709, 0.378], [0.943, 1.921, 1.34], [0.746, 5.12, 7.402], [1.336, 9.414, 2.482], [9.033, 5.172, 3.227], [6.902, 6.21, 3.538], [1.733, 1.685, 9.278], [9.26, 7.178, 5.163], [0.336, 8.058, 9.396], [2.683, 4.642, 5.93], [5.195, 4.378, 2.048], [2.588, 0.299, 0.666], [1.593, 8.325, 7.38]], "Zr": [[8.126, 1.767, 7.083], [5.896, 6.612, 5.294], [4.246, 3.064, 3.314], [4.167, 3.055, 6.86], [8.685, 9.013, 5.86], [2.813, 7.953, 5.391], [0.444, 3.401, 8.932]]}}, "structure_relaxed_by_dft": {"cubic_cell_side_angstrom": 10.738, "positions_angstrom": {"B": [[2.126, 1.361, 4.964], [10.695, 1.392, 0.556], [2.276, 1.394, 1.362], [6.526, 3.218, 5.44], [3.782, 6.962, 8.161], [2.956, 5.83, 10.196], [6.917, 9.564, 10.514], [9.518, 3.83, 3.077], [7.49, 5.691, 7.851], [0.66, 5.436, 0.208], [1.566, 0.545, 8.653], [5.639, 4.753, 9.233], [2.743, 9.106, 7.9], [7.878, 5.75, 2.683], [0.285, 8.412, 8.099], [6.336, 0.483, 2.986], [1.909, 4.56, 7.105], [4.363, 9.529, 2.91], [2.323, 5.159, 4.641], [0.281, 0.892, 6.621], [1.849, 9.875, 3.678], [5.393, 3.94, 0.83], [9.261, 9.85, 0.685]], "La": [[4.292, 1.223, 9.858], [9.811, 1.052, 3.523], [5.452, 6.945, 1.509], [5.275, 10.626, 5.8], [9.009, 6.957, 10.242], [7.823, 1.819, 0.31], [10.488, 7.713, 3.24], [2.077, 8.742, 0.346], [9.603, 5.033, 5.88]], "O": [[5.445, 4.015, 5.029], [9.494, 8.665, 1.217], [5.272, 4.892, 10.579], [4.134, 1.272, 7.554], [6.621, 5.669, 8.943], [10.348, 4.8, 10.309], [10.055, 0.232, 1.053], [7.462, 10.664, 6.566], [9.836, 0.777, 5.984], [9.841, 8.641, 7.471], [1.894, 4.938, 10.405], [5.641, 2.654, 0.537], [7.531, 0.538, 2.393], [9.857, 2.995, 7.585], [1.382, 1.552, 6.09], [0.449, 0.354, 7.864], [5.158, 3.783, 8.444], [1.556, 6.297, 4.69], [5.696, 1.552, 3.572], [2.445, 10.219, 8.832], [10.389, 3.436, 4.049], [10.157, 2.057, 10.27], [9.008, 2.983, 2.15], [2.392, 3.576, 7.929], [9.236, 9.606, 4.093], [3.474, 9.443, 6.693], [4.135, 8.884, 1.773], [5.979, 10.527, 10.407], [3.216, 2.218, 1.906], [6.802, 8.231, 10.657], [7.028, 5.482, 6.594], [5.669, 9.968, 3.227], [3.509, 8.179, 8.747], [3.405, 9.72, 3.921], [7.771, 5.966, 1.358], [2.862, 4.526, 3.608], [8.274, 10.123, 10.493], [4.17, 6.808, 6.851], [1.61, 0.607, 3.922], [7.879, 3.24, 5.333], [7.444, 1.98, 8.815], [4.266, 7.194, 4.236], [3.366, 1.967, 4.955], [6.629, 8.319, 5.729], [6.092, 2.204, 6.293], [1.264, 9.064, 4.734], [3.492, 5.842, 8.909], [8.787, 5.922, 8.088], [0.479, 6.493, 1.014], [3.336, 6.69, 0.409], [0.956, 1.843, 1.378], [0.76, 5.146, 7.439], [1.358, 9.402, 2.451], [9.037, 5.173, 3.238], [6.904, 6.235, 3.535], [1.763, 1.69, 9.321], [9.284, 7.178, 5.174], [0.316, 8.191, 9.451], [2.656, 4.599, 5.924], [5.252, 4.43, 2.09], [2.677, 0.313, 0.669], [1.524, 8.397, 7.388]], "Zr": [[8.14, 1.779, 7.066], [5.866, 6.582, 5.292], [4.272, 3.088, 3.298], [4.157, 3.051, 6.836], [8.654, 8.991, 5.869], [2.78, 7.954, 5.397], [0.457, 3.407, 8.957]]}}, "run_times": ["melt and quench on the learned potential PET-MAD-S 1.6 (with VASP's single points, to correct its pressure), 6 runs (101 atoms): 7,396 to 8,033 s each on 4 vCPUs (AMD EPYC).", "r²SCAN+rVV10 relaxation in VASP, 6 runs (101 atoms): 438 to 776 s each on 16 vCPUs (AMD EPYC).", "r²SCAN response to a field in VASP, 4 runs (101 atoms): 2,348 to 2,740 s each on 16 vCPUs (AMD EPYC, Intel Xeon).", "r²SCAN+rVV10 force constants in VASP, 4 runs (101 atoms): 512 to 1,416 s each on 16 vCPUs (AMD EPYC, Intel Xeon).", "r²SCAN+rVV10 elastic constants in VASP, 6 runs (101 atoms): 1,147 to 2,129 s each on 16 vCPUs (AMD EPYC).", "HSE06 levels in VASP, 4 runs (101 atoms): 261 to 343 s each on 16 vCPUs (AMD EPYC).", "r²SCAN optical spectrum in VASP, 4 runs (101 atoms): 812 to 1,924 s each on 16 vCPUs (AMD EPYC, Intel Xeon)."]}